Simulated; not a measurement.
{"formula": "NaCaCeF6", "space_group": "P3", "property": "relaxed structure and formation energy", "method": {"name": "r²SCAN+U (U = 1 eV on Ce)", "program": "dft", "known_error": "On oxides and halides of Ce and uranium in our tests, it missed measured formation enthalpies by 0.04 eV per atom on average."}, "notes": ["A learned potential took the relaxation's first steps, and DFT finished it. No distortion of lower symmetry was looked for, except any that an order of spins or orbitals brings, so the crystal may be unstable against one.", "The hull is built from a list of measured and predicted phases of these elements, in the same method. Most of those were relaxed by a learned potential and then loosely by DFT, which in a few left the potential's cell as it was.", "The energies of the metals with a U, and of O₂, F₂ and Cl₂, each have a shift that is fitted to measured formation enthalpies.", "In our tests on fluorides of Cr and Co, the method favoured the metal's higher valence by about 0.2 eV per metal atom, which bears on the energy above the hull.", "A label such as F1 counts that element's sites, in the structure's order.", "The formation energy is relative to bcc Na, fcc Ca, Ce's fitted energy and F₂'s fitted energy.", "Our list of phases has no other structure of this formula, so none was compared.", "The electrons with a U may settle in several states, and this is the lowest that a search found in this cell. The moment on Ce is the spin alone, without the orbital moment, which opposes the spin and is usually larger.", "Its gap is called direct or indirect in the zone of the magnetic cell, which is twice as large as the crystal's primitive cell and folds its bands.", "In our tests on UO₂, CeO₂ and CeF₃, the gap in r²SCAN+U was about 1 to 3 eV too narrow (against the measured gaps in Chen and Kaltsoyannis, J. Phys. Chem. C 126, 11426, 2022; Lukens et al., Chemical Science, 2023; and Itoh et al., Journal of Luminescence, 2009).", "r²SCAN+U can choose the wrong magnetic order, or give one to a crystal that really has none."], "values": {"formation_energy_eV_per_atom": -4.077, "energy_above_hull_meV_per_atom": 0, "band_gap_eV": 2.05, "gap_is_direct": true, "least_direct_gap_eV": 2.05, "density_g_per_cm3": 4.48, "volume_Å3_per_atom": 13.07, "magnetic_order": "antiferromagnetic", "kind_of_order_is_decided_in_this_method": true, "net_moment_μB_per_formula_unit": 0.0, "dimensions_of_bonding": 3, "is_polar": true, "nearest_neighbours_Å": {"Na–F": 2.31, "Ca–F": 2.36, "Ce–F": 2.39}, "neighbours": {"Na": "6 F (3 at 2.31 and 3 at 2.34 Å)", "Ca": "9 F (3 at 2.36, 3 at 2.45 and 3 at 2.47 Å) [CaF₉ tricapped trigonal prism]", "Ce": "9 F (3 at 2.39, 3 at 2.44 and 3 at 2.47 Å) [CeF₉ tricapped trigonal prism]", "F1": "1 Na at 2.34 Å, 1 Ce at 2.39 Å and 2 Ca at 2.45 and 2.47 Å", "F2": "1 Na at 2.31 Å, 1 Ca at 2.36 Å and 2 Ce at 2.44 and 2.47 Å"}, "shortest_distances_of_other_pairs_Å": {"Na–Ca": 3.6, "Na–Ce": 3.64, "Na–Na": 3.71, "Ca–Ca": 3.71, "Ce–Ce": 3.71, "Ca–Ce": 3.92}, "lowest_mixture_of_other_formulas": [{"formula": "NaCeF4", "space_group": "P3", "share_of_atoms": 0.667, "formation_energy_eV_per_atom": -3.984, "structure_is_by_analogy": true}, {"formula": "CaF2", "space_group": "Fm-3m", "share_of_atoms": 0.333, "formation_energy_eV_per_atom": -4.259, "structure_is_from": "the Materials Project"}], "energy_above_that_mixture_meV_per_atom": -1}, "structure": {"cell": {"a": 6.048, "c": 3.714}, "sites": [["Na", "1a", 0, 0, 0], ["Ca", "1b", "1/3", "2/3", 0.2361], ["Ce", "1c", "2/3", "1/3", 0.7186], ["F", "3d", 0.0853, 0.7001, 0.7324], ["F", "3d", 0.3895, 0.0816, 0.2225]], "relaxed_in": "r²SCAN+U (U = 1 eV on Ce)", "before_relaxation": {"source": "a calculated one, made by putting other elements into a structure from the Materials Project or the Crystallography Open Database and relaxing it with the learned potential PET-OMat", "space_group": "P3", "cell": {"a": 6.135, "c": 3.766}, "sites": [["Na", "1a", 0, 0, 0], ["Ca", "1b", "1/3", "2/3", 0.236], ["Ce", "1c", "2/3", "1/3", 0.7159], ["F", "3d", 0.0811, 0.6959, 0.7283], ["F", "3d", 0.3917, 0.0821, 0.22]]}}, "notes_on_the_results": {"notes": ["The lowest orders that were compared lie within 1 meV per magnetic atom of each other, so in this method the crystal would order only below about 10 K, if at all, unless other pairs of spins couple more strongly.", "Through its 6 F, Na shares edges with 3 Ca and 3 Ce, and corners with 3 Ca and 3 Ce. Through its 9 F, Ca shares faces with 2 Ca, edges with 3 Na and 6 Ce, and corners with 3 Na. Through its 9 F, Ce shares faces with 2 Ce, edges with 3 Na and 6 Ca, and corners with 3 Na.", "Occupations of the f shells' natural orbitals, out of 1 for each spin, with U = 1 eV on Ce: Ce, majority 1.00, 0.02 × 3, 0.01 × 3 and minority 0.02 × 3, 0.01 × 4."]}, "run_times": {"relaxation_and_ground_state": ["The learned potential PET-MAD, first guess at the structure, which DFT may not use (9 atoms): 9 s on 4 vCPUs (AMD EPYC).", "r²SCAN+U single point, 12 runs: from 13 s (9 atoms, 48 k-points, light settings) to 86 s (9 atoms, 288 k-points, spin-polarised) on 4 vCPUs (Intel Xeon), summing to 7.0 min.", "r²SCAN+U single point, 3 runs (spin-polarised): from 21 s to 46 s (both of those: 36 atoms, 32 k-points, light settings) on 16 vCPUs, summing to 1.8 min.", "r²SCAN+U search for the lowest filling of the orbitals, 2 runs (spin-polarised, light settings): 21 s (18 atoms, 12 k-points) and 47 s (9 atoms, 24 k-points) on 4 vCPUs (Intel Xeon).", "r²SCAN+U relaxation (9 atoms, 72 k-points, spin-polarised, 5 steps): 81 s on 4 vCPUs (Intel Xeon).", "r²SCAN+U single point with band energies, 2 runs (18 atoms, 144 k-points, spin-polarised): 71 s (bands at 52 k-points) and 1.7 min (bands at 162 k-points) on 16 vCPUs (AMD EPYC).", "Together these used 1.9 vCPU-hours."]}}